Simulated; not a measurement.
{"formula": "Cs2Ag2TiS4", "space_group": "P4_2/mcm", "property": "relaxed structure and ground state", "method": {"name": "r²SCAN+rVV10", "program": "dft", "in_general": "The crystal is relaxed with density functional theory in a plane-wave PAW code, using r²SCAN+rVV10, with spin. That is r²SCAN, a meta-GGA functional, with the nonlocal rVV10 term for dispersion forces. DFT starts from a learned potential's guess (PET-MAD or PET-OMat) where that lies near the starting structure, and from the starting structure too where the guess goes far. A few collinear magnetic orders are tried wherever a moment survives, and the relaxation keeps the starting symmetry unless such an order lowers it. All this is at 0 K, for perfectly ordered crystals, without zero-point energy, spin–orbit coupling or a Hubbard U."}, "structure": {"cell": {"a": 6.005, "c": 13.597}, "sites": [["Cs", "4i", 0.2714, 0.2714, 0], ["Ag", "4e", 0, 0.5, 0.25], ["Ti", "2b", 0, 0, 0.25], ["S", "8o", 0.2158, 0.2158, 0.3513]], "relaxed_in": "r²SCAN+rVV10", "starting_structure": "a measured one from the Crystallography Open Database", "before_relaxation": {"space_group": "P4_2/mcm", "cell": {"a": 6.024, "c": 13.566}, "sites": [["Cs", "4i", 0.2714, 0.2714, 0], ["Ag", "4e", 0, 0.5, 0.25], ["Ti", "2b", 0, 0, 0.25], ["S", "8o", 0.2148, 0.2148, 0.3519]]}}, "values": {"volume_Å3_per_atom": 27.24, "density_g_per_cm3": 4.46, "formation_energy_eV_per_atom": -1.196, "cohesive_energy_eV_per_atom": 3.99, "band_gap_eV": 1.75, "least_direct_gap_eV": 2.08, "magnetic_order": "none"}, "measured": ["Measured at 153 K: a = 6.024 Å and c = 13.566 Å (Huang and Ibers, Inorganic Chemistry, 2001; COD 4319682). The relaxed volume is 0.4% smaller. In the measured cell, the relaxed fractional coordinates put every atom within 0.02 Å of its measured place."], "notes_on_the_results": {"notes": ["Relaxed Cs₂Ag₂TiS₄: space group P4_2/mcm, 18 atoms in the primitive cell, 27.24 Å³ per atom, 4.46 g/cm³", "Neighbours: Cs has 8 S (4 at 3.57 and 4 at 3.70 Å) [CsS₈ cube]. Ag has 4 S at 2.55 Å and 2 Ti at 3.00 Å [AgS₄ tetrahedron, angles 96 to 119°]. Ti has 4 S at 2.29 Å and 4 Ag at 3.00 Å [TiS₄ tetrahedron]. S has 1 Ti at 2.29 Å, 2 Ag at 2.55 Å and 4 Cs (2 at 3.57 and 2 at 3.70 Å). The shortest Cs–Cs distance is 3.88 Å.", "Formation energy: −1.196 eV per atom, from bcc Cs (space group Im-3m), fcc Ag (space group Fm-3m), ω-Ti (space group P6/mmm, lower in r²SCAN+rVV10 than its usual form) and orthorhombic S₈ (space group Fddd).", "Magnetism: no moments survive from a start with parallel spins.", "Band gap (r²SCAN+rVV10): 1.75 eV, indirect, from M to Γ. The least direct gap is 2.08 eV, at M."]}, "run_times": {"this_calculation": ["r²SCAN+rVV10 single point, 2 runs (18 atoms): 10 s (72 k-points) and 15 s (18 k-points, spin-polarised) on 4 vCPUs (AMD EPYC).", "r²SCAN+rVV10 relaxation (18 atoms, 18 k-points, 5 steps): 11 s on 4 vCPUs (AMD EPYC).", "r²SCAN+rVV10 single point with band energies (18 atoms, 18 k-points, bands at 30 k-points): 13 s on 16 vCPUs (Intel Xeon).", "r²SCAN+rVV10 single point with band energies (18 atoms, 18 k-points, bands at 11 k-points): 8 s on 4 vCPUs (AMD EPYC).", "Together these used 6.4 vCPU-minutes."]}}